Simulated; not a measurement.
{"formula": "PdSe", "space_group": "P4_2/mbc", "property": "point defect", "of": {"defect": "interstitial Pd"}, "method": {"name": "HSE06 supercell at one k-point, with the atoms held where r²SCAN left them after a search in PBEsol, and corrected for its size", "program": "VASP 6.6.1, with our DFT code for the band gap and the permittivities, and pydefect 0.10.1 for the correction", "known_error": "This sort of defect wasn't checked systematically, but donors' levels deeper than 0.1 eV were 0.3 eV from measured ones on average, and anion vacancies' 0.5 eV."}, "notes": ["Charges from +4 to 0 were calculated, in a supercell of 96 atoms whose images lie 13.7 Å apart. There, at one mean-value k-point, away from Γ, VASP relaxed 17 defect structures with PBEsol, and then, with r²SCAN, the best at each charge that the defect held. A relaxation stops, often at its first step in the second functional, once it is predicted to gain under 4 meV more in the first or 8 meV in the second, and that gain is counted. One that runs out of steps may have up to 50 meV left. The size correction (after Kumagai and Oba) uses a static permittivity of 20 to 21 by axis, from our DFT code's perturbation theory with r²SCAN. That functional gives this crystal a direct gap of only 0.50 eV, so the permittivity is a rough one, from a coarse k-mesh that avoids the points of high symmetry.", "Only its likeliest places were calculated, so a lower one may have been missed. Only the nearest neighbours are listed, so longer bonds may be left out."], "caution": "Some of these results are doubtful; see the notes after them.", "structure": {"cell": {"a": 11.688, "c": 7.057}, "sites": [["Pd", "8g", 0.1128, 0.6128, 0.25], ["Pd", "8h", 0.0448, 0.1303, 0], ["Pd", "8h", 0.2314, 0.3578, 0], ["Se", "8g", 0.4036, 0.9036, 0.25], ["Se", "16i", 0.1103, 0.823, 0.2245]], "relaxed_in": "r²SCAN", "starting_structure": "a measured one from the Crystallography Open Database"}, "values": {"host_band_gap_eV": 0.92, "stable_charges": [0], "further_charges_may_be_stable": true, "transition_levels": []}, "ground_state": {"method": "r²SCAN", "program": "our DFT code", "energy_above_hull_meV_per_atom": 0, "magnetic_order": "none"}, "notes_on_the_results": {"notes": ["VASP then ran HSE06 on three of the defect's structures and on the perfect cell, with the atoms held. Those are the states that were stable in r²SCAN or might become so, with any other spin that lay lowest in PBEsol but that neither of the two could hold, and the hybrid hasn't tested any other charge. The valence-band top is the perfect cell's highest level, moved by r²SCAN's step from its k-point to the true top, and the gap of 0.9 eV is HSE06's by our DFT code.", "The defect is neutral at every Fermi level, with no level found in the gap. No positive state was found to be stable in the gap (though the crossing (+3/0) lies only 0.20 eV inside the valence band). No negative state was found to be stable in the gap.", "Counting from the valence-band top, the study from r²SCAN's energies, in the same gap, has no level in the gap.", "At a charge of 0, it has 4 Se at 2.49 to 2.52 Å and 4 Pd at 2.68 Å.", "Where Pd has a partly filled d or f shell, its levels are less sure, since its structures and spins come from semilocal functionals, and a hybrid too can misplace such a shell. No run was made at a negative charge, since the search stops where PBEsol shows no level of the defect's own for more electrons, so such a state isn't ruled out. Not every starting structure settled in the search for a distortion that traps an electron at a charge of +2, so a lower state at a charge of +1 may have been missed.", "Another form of this crystal is 1 meV per atom lower, so this one may be unstable to a distortion that this supercell can't hold.", "The remaining notes are on the crystal's structure and ground state.", "In r²SCAN, a gap as narrow as this crystal's is often half the real one, or less."]}, "run_times": {"this_property": ["Our DFT code, r²SCAN single point (48 atoms, 12 k-points): 3.4 min on 4 vCPUs (AMD EPYC 7R43).", "Our DFT code, HSE06 single point with band energies (48 atoms, 4 k-points, bands at 6 k-points): 9.0 min on 32 vCPUs (AMD EPYC).", "Our DFT code, HSE06 single point (48 atoms, 4 k-points): 3.1 min on 32 vCPUs (AMD EPYC).", "Our DFT code, r²SCAN single point with band energies (48 atoms, 36 k-points, bands at 4 k-points): 2.7 min on 4 vCPUs (Intel Xeon Platinum 8259CL).", "Our DFT code, r²SCAN DFPT permittivity and Born charges with their ground state (48 atoms, 8 k-points): 33 min on 16 vCPUs (AMD EPYC).", "Our DFT code, r²SCAN DFPT Γ-point phonons with their ground state (48 atoms, 8 k-points): 13 min on one H100 GPU.", "pydefect, finite-size charge corrections, 21 runs: 2 to 3 s each on 4 vCPUs (AMD EPYC), summing to 44 s.", "Its runs, timed or not, include those on the perfect crystal, and the semilocal search for the defect's structures."]}}